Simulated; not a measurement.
{"formula": "In6S7", "space_group": "P2_1/m", "property": "self-trapping of a carrier as a small polaron", "of": {"carrier": "hole"}, "method": {"name": "r²SCAN supercell at one k-point, searched from several distortions in PBEsol, with the carrier's self-interaction avoided by taking its energy from an orbital of the distorted, neutral cell and its forces from a run with a twentieth of it, and corrected for the cell's size", "program": "VASP 6.6.1, with our DFT code for the permittivities, and pydefect 0.10.1 for the correction", "known_error": "In 34 cases in oxides and halides, of which only three were free holes, it agreed with measurement on whether a carrier traps itself."}, "notes": ["A starting distortion around a single atom was calculated for In and S.", "Only a few of the crystal's bonds and sites were distorted, so a trap elsewhere isn't ruled out."], "caution": "Some of these results are doubtful; see the notes after them.", "structure": {"cell": {"a": 9.168, "b": 3.906, "c": 17.39, "beta": 101.98}, "sites": [["In", "2e", 0.0239, 0.25, 0.1035], ["In", "2e", 0.0711, 0.25, 0.6238], ["In", "2e", 0.327, 0.25, 0.9689], ["In", "2e", 0.4719, 0.25, 0.7768], ["In", "2e", 0.6442, 0.25, 0.4531], ["In", "2e", 0.8172, 0.25, 0.6875], ["S", "2e", 0.1163, 0.25, 0.8485], ["S", "2e", 0.1671, 0.25, 0.4971], ["S", "2e", 0.2381, 0.25, 0.2286], ["S", "2e", 0.537, 0.25, 0.0894], ["S", "2e", 0.5583, 0.25, 0.5898], ["S", "2e", 0.7511, 0.25, 0.324], ["S", "2e", 0.8313, 0.25, 0.9675]], "relaxed_in": "r²SCAN", "starting_structure": "a measured one from the Crystallography Open Database"}, "values": {"trapping_energy_eV": 0.0}, "ground_state": {"method": "r²SCAN", "program": "our DFT code", "energy_above_hull_meV_per_atom": 23, "magnetic_order": "none"}, "notes_on_the_results": {"notes": ["The supercell has 78 atoms, and its images lie 10.0 Å apart. In that cell, at one mean-value k-point, away from Γ, VASP relaxed six starting distortions with PBEsol, in which none bound the hole, and then the likeliest of them with r²SCAN. In r²SCAN, at that k-point, the undistorted cell's highest filled orbital is 51% on S and 49% on In, counting only what lies within spheres about the atoms.", "No self-trapped hole was found. Held on a single In (one with 4 S neighbours), it costs 0.05 eV more than a free hole at the valence-band top, and is on the verge of spreading out. So the trapping energy is given as 0, though that cost is within this method's error. A large polaron, wider than the cell, isn't ruled out.", "The remaining notes are on the crystal's structure and ground state.", "In r²SCAN, a gap as narrow as this crystal's is often half the real one, or less."]}, "run_times": {"this_property": ["Our DFT code, r²SCAN single point (26 atoms, 16 k-points): 12 s on 4 vCPUs (AMD EPYC).", "Our DFT code, r²SCAN single point (26 atoms, 72 k-points): 11 s on 16 vCPUs (AMD EPYC).", "Our DFT code, r²SCAN DFPT permittivity and Born charges with their ground state (26 atoms, 18 k-points): 5.8 min on 16 vCPUs (AMD EPYC).", "Our DFT code, r²SCAN DFPT Γ-point phonons with their ground state (26 atoms, 18 k-points): 45 min on 16 vCPUs (AMD EPYC).", "pydefect, finite-size charge corrections, 2 runs: 4 to 11 s each on 4 vCPUs (AMD EPYC)."]}}